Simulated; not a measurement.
{"formula": "Bi4Sb3Te", "space_group": "Pm", "property": "surface energy and work function", "of": {"face": "(0 0 1)", "terminations": ["Bi, with 2 Sb at 1.80 Å beneath it as cut", "Bi, with SbTe at 1.78 Å beneath it as cut"]}, "method": {"name": "r²SCAN+rVV10 on a slab", "program": "dft", "known_error": "In our r²SCAN tests, work functions were 0.2 eV too low on average and up to 0.7 (37 faces of 16 crystals), and five elements' mean surface energies within 21% of measurement; compounds' are untested."}, "notes": ["The surface stress is rough: in our test on one face of a metal, it went from 0.8 to 1.9 N/m with the mesh and the thickness.", "The cut parts a slightly buckled plane of atoms, and a face that ends in the whole plane can have very different values.", "The cut breaks 11.6 Bi–Sb (3.07 to 3.39 Å) and 5.8 Bi–Te (3.17 Å) bonds per nm², for the two new faces together.", "The slab's two sides differ, so its energy and stress are their means, and any pair of numbers is in the order of the terminations.", "The slab is bare and stoichiometric. A learned potential (PET-OMat) chose its cut and starting positions, from which r²SCAN+rVV10 relaxed it, with its middle held. A reconstruction may have been missed, and no other thickness was tried.", "The values leave out spin–orbit coupling."], "values": {"mean_surface_energy_J_per_m2": 0.52, "work_function_eV": [4.2, 4.04], "mean_tensile_surface_stress_averaged_over_directions_N_per_m": 0.5, "outer_atoms_move_out_from_slab_middle_A": [{"Bi": -0.21}, {"Bi": -0.32}]}, "structure": {"cell": {"a": 7.84, "b": 4.398, "c": 7.951, "beta": 108.22}, "sites": [["Bi", "1a", 0, 0, 0], ["Bi", "1a", 0.486, 0, 0.4861], ["Bi", "1b", 0.0053, 0.5, 0.5115], ["Bi", "1b", 0.4986, 0.5, 0.0177], ["Sb", "1a", 0.2166, 0, 0.7473], ["Sb", "1a", 0.7163, 0, 0.2472], ["Sb", "1b", 0.2201, 0.5, 0.2475], ["Te", "1b", 0.7153, 0.5, 0.747]], "relaxed_in": "r²SCAN+rVV10", "starting_structure": "a calculated one from the Alexandria database", "slab": {"atoms": 16, "thickness_A": 15.1, "surface_cell": {"a": 4.4, "b": 7.84, "gamma": 90.0}}}, "ground_state": {"method": "r²SCAN+rVV10", "program": "dft", "energy_above_hull_meV_per_atom": 53, "magnetic_order": "none"}, "notes_on_the_results": {"notes": ["Another cut of this face gives 0.54 J/m², as the mean of its two sides.", "Another cut of this face gives 0.46 J/m², as the mean of its two sides."]}, "run_times": {"this_property": ["The learned potential PET-OMat, first guess at the structure, which DFT may not use (8 atoms): 14 s on 4 vCPUs (AMD EPYC).", "The learned potential PET-OMat, screening and relaxations of candidate slabs, 3 runs (at most 112 atoms): from 48 s (1 face) to 2.7 min (13 faces) on 16 vCPUs (AMD EPYC), summing to 4.4 min.", "r²SCAN+rVV10 relaxation in a fixed cell, 7 runs (cell with vacuum): from 32 s (16 atoms, 45 k-points, 6 steps) to 91 s (24 atoms, 36 k-points, 6 steps) on 16 vCPUs (AMD EPYC), summing to 6.9 min.", "r²SCAN+rVV10 single point, 11 runs: from 26 s (16 atoms, 91 k-points, cell with vacuum) to 66 s (32 atoms, 49 k-points, cell with vacuum) on 16 vCPUs, summing to 7.5 min.", "Together these used 5.0 vCPU-hours.", "These runs were for 7 cuts of its faces together."]}}